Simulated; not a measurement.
{"formula": "Si(CN2)2", "space_group": "Pn-3m", "property": "Bader charges", "method": {"name": "r²SCAN, with Bader's analysis of the density", "program": "our DFT code", "known_error": "In our tests on over 100 crystals, our DFT code's and VASP's mean charges of an element differed by 0.01 e in the median, and by about 0.3 e at most, in perchlorates, where our DFT code's match a calculation with all the electrons."}, "notes": ["A Bader charge is not an oxidation state: in a salt it's usually smaller, and in an alloy it also counts how the atoms share the space.", "Our own script averages the atoms' charges, and gives any maximum of the density on a bond between two like atoms of a non-metal or metalloid to those atoms.", "The remaining notes are on the crystal's structure and ground state.", "The gap in r²SCAN is typically 20 to 30% too narrow, by our tests."], "structure": {"origin_choice": 2, "cell": {"a": 6.641}, "sites": [["Si", "2a", 0.25, 0.25, 0.25], ["C", "4b", 0, 0, 0], ["N", "8e", 0.1043, 0.1043, 0.1043]], "relaxed_in": "r²SCAN", "starting_structure": "a calculated one from the Materials Project"}, "values": {"mean_charges_e": {"Si": 3.32, "C": 2.03, "N": -1.84}, "mean_basin_volumes_Å3": {"Si": 2.9, "C": 6.3, "N": 20.8}}, "ground_state": {"method": "r²SCAN", "program": "our DFT code", "energy_above_hull_meV_per_atom": 222, "magnetic_order": "none"}, "notes_on_the_results": {"notes": ["The basins leave out 33% of the cell, where the density is under 0.001 electrons per bohr³."]}, "run_times": {"this_property": ["Our DFT code, r²SCAN single point with Bader charges (14 atoms, 128 k-points): 8 s on 4 vCPUs (AMD EPYC)."]}}